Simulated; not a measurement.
{"formula": "Gd4Zr3O12", "space_group": "P-1", "property": "electronic permittivity and Born charges", "method": {"name": "HSE06 perturbation theory, with the ions held, on the structure from r²SCAN, in its magnetic order", "program": "dft", "known_error": "In our tests of HSE06 on 15 magnetic insulators, beside four in which it gave no value or didn't finish, the electronic permittivity was typically 6% from the measured one, and no crystal's mean error was much over 10%, except in two compounds of Eu, whose values were 20 and 51% too high."}, "notes": ["The indices and the reflectance, at normal incidence, hold well below the gap and above the vibrations, and the polarisability is by Clausius and Mossotti's relation. A single permittivity is a mean over directions, and the single index and the reflectance follow from the mean electronic permittivity. The principal indices are listed lowest first, and the birefringence is their spread.", "Tensors have x along a and y in the plane of a and b, and a Born tensor is that of the atom at its site's listed position, with a row for each direction of the field. An element's sites are numbered in the structure's order.", "The structure's stability wasn't tested in HSE06.", "The remaining notes are on the crystal's structure and ground state.", "The gap in r²SCAN is typically 20 to 30% too narrow, by our tests.", "r²SCAN can choose the wrong magnetic order, or give one to a crystal that really has none."], "caution": "The crystal's structure or ground state is in some doubt; see the notes after the results.", "structure": {"cell": {"a": 6.422, "b": 6.518, "c": 12.87, "alpha": 99.2, "beta": 99.13, "gamma": 99.34}, "sites": [["Gd", "2i", 0.1152, 0.1327, 0.4005], ["Gd", "2i", 0.1917, 0.3887, 0.6819], ["Gd", "2i", 0.206, 0.3897, 0.1811], ["Gd", "2i", 0.3567, 0.6973, 0.9489], ["Zr", "2i", 0.1075, 0.1424, 0.9049], ["Zr", "2i", 0.3524, 0.6711, 0.448], ["Zr", "2i", 0.4901, 0.9928, 0.7464], ["O", "2i", 0.0612, 0.8344, 0.9618], ["O", "2i", 0.0684, 0.4113, 0.8431], ["O", "2i", 0.0926, 0.8176, 0.462], ["O", "2i", 0.0965, 0.4367, 0.3434], ["O", "2i", 0.1804, 0.0554, 0.7185], ["O", "2i", 0.187, 0.0316, 0.2046], ["O", "2i", 0.313, 0.3994, 0.0261], ["O", "2i", 0.3297, 0.4224, 0.5325], ["O", "2i", 0.4194, 0.0733, 0.9043], ["O", "2i", 0.4289, 0.7017, 0.2962], ["O", "2i", 0.4284, 0.685, 0.7788], ["O", "2i", 0.479, 0.1168, 0.41]], "relaxed_in": "r²SCAN", "starting_structure": "a guess, made by putting other elements into another crystal's structure, and relaxing or resizing it with learned potentials"}, "values": {"electronic_permittivity": 4.11, "refractive_index": 2.03, "principal_refractive_indices": [2.008, 2.033, 2.043], "birefringence": 0.035, "reflectance_below_the_gap": 0.115, "electronic_polarisability_Å3_per_formula_unit": 31.3, "electronic_permittivity_tensor": [[4.13, -0.04, -0.01], [-0.04, 4.1, -0.05], [-0.01, -0.05, 4.11]], "born_charges_e": [{"site": "Gd1", "mean": 3.91, "tensor": [[3.81, 0.29, 0.07], [0.3, 4.29, 0.04], [0, 0.05, 3.61]]}, {"site": "Gd2", "mean": 3.9, "tensor": [[4.01, -0.01, -0.07], [0.21, 3.71, -0.08], [-0.27, 0.03, 3.97]]}, {"site": "Gd3", "mean": 3.9, "tensor": [[3.74, -0.33, -0.1], [-0.38, 3.55, 0.35], [-0.16, 0.25, 4.41]]}, {"site": "Gd4", "mean": 3.89, "tensor": [[4.14, -0.18, 0.31], [-0.02, 3.98, -0.11], [0.26, -0.02, 3.54]]}, {"site": "Zr1", "mean": 5.08, "tensor": [[4.84, 0.47, 0.07], [0.31, 5.25, -0.19], [-0.05, -0.11, 5.15]]}, {"site": "Zr2", "mean": 5.03, "tensor": [[5.01, -0.3, 0.44], [-0.28, 4.89, -0.12], [0.71, 0.14, 5.19]]}, {"site": "Zr3", "mean": 5.41, "tensor": [[5.73, -0.43, -0.68], [-0.66, 5.24, -0.38], [-0.42, -0.87, 5.25]]}, {"site": "O1", "mean": -2.61, "tensor": [[-2.81, 0.13, 0.47], [0, -2.55, 0.1], [0.5, 0.18, -2.47]]}, {"site": "O2", "mean": -2.6, "tensor": [[-2.18, 0.4, -0.04], [0.41, -3.21, 0.51], [-0.08, 0.46, -2.41]]}, {"site": "O3", "mean": -2.6, "tensor": [[-3.2, 0.57, 0.25], [0.49, -2.55, -0.03], [0.13, 0.03, -2.05]]}, {"site": "O4", "mean": -2.6, "tensor": [[-2.38, 0.18, -0.19], [0.15, -2.83, -0.01], [-0.27, -0.16, -2.6]]}, {"site": "O5", "mean": -2.61, "tensor": [[-3.22, 0.2, -0.35], [0.14, -2.34, -0.05], [-0.39, 0.03, -2.26]]}, {"site": "O6", "mean": -2.61, "tensor": [[-3.31, -0.09, -0.79], [-0.13, -2.2, -0.18], [-0.88, -0.11, -2.31]]}, {"site": "O7", "mean": -2.59, "tensor": [[-2.41, -0.28, -0.1], [-0.17, -2.47, 0.09], [0.04, 0.01, -2.87]]}, {"site": "O8", "mean": -2.56, "tensor": [[-2.48, -0.05, 0.03], [0.03, -2.66, 0.63], [0.13, 0.55, -2.54]]}, {"site": "O9", "mean": -2.55, "tensor": [[-2.85, 0.17, 0.22], [0.25, -1.93, -0.35], [0.35, -0.26, -2.87]]}, {"site": "O10", "mean": -2.59, "tensor": [[-2.01, -0.38, 0.34], [-0.34, -3.06, 0.46], [0.3, 0.35, -2.69]]}, {"site": "O11", "mean": -2.57, "tensor": [[-2.11, -0.3, 0.03], [-0.28, -3.21, 0.11], [0.02, 0.16, -2.37]]}, {"site": "O12", "mean": -2.63, "tensor": [[-2.3, -0.06, 0.08], [-0.04, -1.92, -0.79], [0.07, -0.71, -3.68]]}]}, "ground_state": {"method": "r²SCAN", "program": "dft", "energy_above_hull_meV_per_atom": 11, "magnetic_order": "antiferromagnetic", "kind_of_order_is_decided_in_this_method": false}, "notes_on_the_results": {"notes": ["The remaining notes are on the crystal's structure and ground state.", "The crystal lies 11 meV per atom above another structure of this formula, one built by analogy with a form of Y₄Zr₃O₁₂, in space group P-1 too but with its atoms arranged differently.", "The magnetic order is undecided, since the lowest states are too close to rank with confidence."]}, "run_times": {"this_property": ["HSE06 single point (38 atoms, 9 k-points, spin-polarised): 67 s on 16 vCPUs (AMD EPYC).", "HSE06 DFPT permittivity and Born charges with their ground state (38 atoms, 9 k-points, further k-points of its own for the field's response, spin-polarised): 12 min on 32 vCPUs (AMD EPYC).", "Together these used 6.5 vCPU-hours."]}}